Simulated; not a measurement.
{"formula": "OsOCl4", "space_group": "P2_1/c", "property": "band gap", "method": {"name": "HSE06, without phonons or spin–orbit coupling, but for the values that name the coupling", "program": "dft", "known_error": ""}, "notes": ["In our tests on eight semiconductors of Ru or Ir, HSE06's gaps were 0.3 eV wider than measured on average, and r²SCAN's were the nearer in six.", "HSE06's band edges were sought on its k-mesh, at points where the ground state's bands lie at or near their edges, and where its own levels pointed to a narrower gap. So a place that symmetry doesn't fix is usually taken from those bands, and is only rough.", "The change that spin–orbit coupling makes to the gap is from HSE06 made self-consistent with it.", "Coordinates of k are in the reciprocal axes of the conventional cell."], "structure": {"cell": {"a": 9.124, "b": 5.539, "c": 11.807, "beta": 108.98}, "sites": [["Os", "4e", 0.2302, 0.1073, 0.4683], ["O", "4e", 0.0984, 0.2067, 0.9856], ["Cl", "4e", 0.1029, 0.6826, 0.838], ["Cl", "4e", 0.2699, 0.6867, 0.1081], ["Cl", "4e", 0.3003, 0.2486, 0.3144], ["Cl", "4e", 0.4621, 0.2475, 0.0853]], "relaxed_in": "r²SCAN+rVV10", "starting_structure": "a calculated one from the Materials Project"}, "values": {"band_gap_eV": 2.35, "gap_type": "indirect", "valence_top_at": "zone-boundary point k = (0.5, 0, 0)", "conduction_bottom_at": "Γ", "least_direct_gap_eV": 2.39, "least_direct_gap_at": "near k = (0.11, 0, 0.17)", "band_gap_with_spin_orbit_eV": 2.29, "gap_type_with_spin_orbit": "indirect, but nearly direct", "least_direct_gap_with_spin_orbit_eV": 2.31}, "ground_state": {"method": "r²SCAN+rVV10", "program": "dft", "energy_above_hull_meV_per_atom": 23, "band_gap_eV": 1.15, "band_gap_with_spin_orbit_eV": 1.11, "magnetic_order": "none"}, "notes_on_the_results": {"notes": ["The remaining notes are on the crystal's structure and ground state.", "The crystal lies 23 meV per atom above another structure of this formula, one built by analogy with a form of UOCl₄, in space group I4/m."]}, "run_times": {"this_property": ["HSE06 single point with band energies (24 atoms, 45 k-points, bands at 9 k-points): 39 s on 32 vCPUs (AMD EPYC).", "HSE06 single point with band energies (24 atoms, 9 k-points, bands at 2 k-points): 20 s on 16 vCPUs (AMD EPYC).", "HSE06+SOC single point with band energies (24 atoms, 9 k-points, bands at 2 k-points): 69 s on 32 vCPUs (AMD EPYC).", "Together these used 63 vCPU-minutes."]}}